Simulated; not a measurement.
{"material": "amorphous SiO₂/largely crystalline HfO₂ with an oxide layer of 50% Sc and 50% V", "family": "dipole layers between amorphous silica and largely crystalline hafnia", "design": {"dopant": "Sc", "codopant": "V", "share": 50}, "added_cations_1e14_per_cm2": {"Sc": 3.63, "V": 3.63}, "method": "Learned potentials made this structure. NEP89 quenched the two films, and PET-MAD relaxed them, and then, with every mass set to 25 u, melted the middle of the stack at 5000 K, held it at 3200 K for 4.5 ps, cooled it to 1400 K in 9 ps and then to 100 K, and relaxed it. r²SCAN at 500 eV (PAW, Γ point, dipole correction) then relaxed it for up to 12 steps, towards 0.12 eV/Å. Atoms tagged 0 stayed where the potentials put them, and those tagged 2 moved as one body. The undoped stacks' and crystalline oxides' values were calculated beforehand in the DFT code, with the same PAW files. A threshold shift is the vacuum step of a blank, which is the same stack with a layer of HfO₂, less this stack's.", "check_against_measurements": "This method missed its check: for six elements, differences between mean shifts were 0.32 V off, where 0.25 was allowed and predicting no change gives 0.44. That supports a large change's direction, and not its size. The other quantities are unchecked. Measured with Sc alone, in other stacks: −0.05 V for a whole film of its oxide, with fixed charge taken out (Adachi et al., ECS Transactions 11(4), 157, 2007). No measured shift was compared for V.", "limits": "There is no silicon channel, gate metal or fixed charge, and the layer was put at the interface by hand. The potentials have no explicit long-range electrostatics. PET-MAD's energies favour large dipoles more than r²SCAN's do, so it probably exaggerates differences between layers. The slab's free faces can set its gap. The melt's height is fixed by an assumed volume for each oxide, which the added thickness mostly repeats.", "note": "This is one small glass. Its step scatters from glass to glass by 0.6 to 1.2 V, depending on the layer, so only the mean of many is a prediction. A state's shares are as the DFT code divides it among the atoms, and another division would give other shares.", "zero_of_the_shifts": "The blank only adds HfO₂ to HfO₂, which should shift nothing, yet its vacuum step lies 0.26 ± 0.05 V from that of the stack with no layer, for an unknown cause. So the zero of these shifts is unsure by about that much, and those from the blank were mostly more negative than the measured ones. This layer's mean shift is negative from the blank and positive from the stack with no layer, so the calculation doesn't show which way it moves a threshold.", "threshold_shift_of_all_cells_V": {"mean": -0.174, "standard_error": 0.071, "cells": 126, "mean_from_the_stack_with_no_layer": 0.092}, "r2SCAN": {"vacuum_step_hafnia_less_silica_eV": -0.304, "slab_gap_eV": 2.254, "highest_filled_state_shares": {"O": 0.93, "Si": 0.0, "Hf": 0.03, "V": 0.02, "Sc": 0.02}, "lowest_empty_state_shares": {"O": 0.26, "Si": 0.02, "Hf": 0.0, "V": 0.71, "Sc": 0.01}, "threshold_shift_V": -1.341, "largest_force_left_eV_per_angstrom": 0.067, "dopants": {"Sc": {"effective_coordination_number": 4.6, "oxygen_bond_angstrom": 2.036, "share_of_its_oxygens_on_Si": 0.22, "share_of_its_oxygens_on_Hf": 0.44}, "V": {"effective_coordination_number": 3.9, "oxygen_bond_angstrom": 1.712, "share_of_its_oxygens_on_Si": 0.19, "share_of_its_oxygens_on_Hf": 0.44}}, "Si_O_Si_bridges": 43, "oxygens_on_one_Si": 9, "O_O_bonds": 0}, "structure_from_the_learned_potentials": {"cell_angstrom": [10.5, 10.5, 30.0], "elements": "O O O O O O Si Si Si O O O Si O Si Si Si Si O O O O O Si O O O Si O O Si O O O Si O O O Si O O Si O O O O O Si Si O Si O O O O O Si O O Si O Si O Si Si Si O O Si O O O O Hf Hf O Hf Hf O O Hf O O O Hf O O O O O O O Hf O Hf O O O O O Hf Hf O O O Hf Hf Hf O Hf O Hf O O O Hf O Hf O O O O O Hf O O O O O Hf O O Hf O Hf O O O Hf O O Hf Hf O O O V O O V O O Sc V Sc O O O O O O O O Sc Sc V O O", "tags": "110011000000110100011000011101011011011011000001000010111000010101010111122221121222212121222121212221222112111121121212212111122212111111112212111111111111111111111111", "positions_angstrom": [[0.006, 5.87, 12.878], [3.156, 5.653, 10.939], [2.245, 6.961, 6.255], [9.739, 0.756, 5.468], [0.762, 1.344, 11.375], [6.157, 10.047, 10.701], [4.377, 3.445, 7.036], [8.325, 4.834, 6.817], [2.793, 5.748, 7.184], [3.972, 4.904, 6.404], [1.731, 2.239, 9.107], [9.006, 8.667, 5.796], [3.682, 1.252, 14.542], [5.241, 9.01, 17.066], [6.05, 4.673, 9.045], [9.102, 9.809, 13.733], [5.438, 9.182, 6.873], [8.047, 7.608, 6.593], [8.058, 1.578, 7.239], [0.991, 4.085, 11.209], [4.135, 8.104, 10.49], [2.16, 9.079, 8.006], [0.265, 2.458, 7.045], [9.608, 6.411, 8.828], [4.755, 3.789, 8.597], [7.157, 3.931, 9.975], [1.293, 8.001, 14.885], [0.483, 10.234, 11.536], [3.973, 8.956, 6.198], [8.933, 3.882, 11.872], [6.451, 1.424, 7.117], [7.91, 1.546, 10.62], [2.836, 4.593, 13.316], [10.213, 9.863, 7.676], [10.057, 5.042, 11.643], [9.796, 2.927, 9.714], [1.187, 9.284, 5.598], [5.548, 5.993, 9.805], [3.926, 1.549, 11.417], [9.506, 5.06, 7.93], [9.602, 5.95, 10.376], [2.664, 4.37, 11.78], [5.422, 9.258, 8.516], [1.712, 4.614, 7.655], [3.032, 2.526, 6.923], [6.487, 8.022, 6.466], [5.645, 2.652, 6.405], [4.032, 6.579, 9.946], [9.346, 2.083, 6.379], [3.34, 6.514, 8.496], [2.411, 8.58, 6.47], [6.914, 4.845, 7.664], [6.32, 3.634, 18.624], [8.411, 7.38, 8.202], [0.598, 9.518, 10.112], [9.525, 10.021, 12.163], [0.746, 2.567, 10.343], [0.404, 7.352, 8.599], [8.251, 6.157, 5.88], [1.647, 2.975, 7.678], [6.047, 0.08, 6.313], [4.777, 9.51, 9.996], [5.942, 1.275, 8.65], [8.393, 3.082, 10.551], [10.173, 9.781, 6.055], [6.414, 1.087, 10.238], [8.738, 3.546, 5.895], [3.712, 0.242, 10.397], [0.667, 8.96, 8.62], [5.457, 2.002, 11.174], [1.574, 9.569, 12.562], [3.522, 1.191, 12.912], [3.452, 2.214, 18.223], [2.03, 4.416, 22.999], [9.027, 4.41, 23.005], [0.278, 0.274, 22.707], [0.283, 6.999, 24.1], [7.475, 7.785, 20.497], [4.011, 6.76, 15.488], [7.281, 5.525, 22.72], [8.994, 10.308, 18.8], [7.281, 0.276, 22.714], [5.532, 5.856, 24.531], [0.262, 2.996, 22.516], [3.779, 1.746, 24.1], [9.248, 6.742, 20.792], [2.028, 0.606, 24.517], [7.658, 2.954, 15.43], [5.527, 3.044, 24.485], [3.702, 9.807, 19.044], [2.038, 8.299, 24.463], [3.797, 8.248, 22.512], [0.274, 1.748, 24.099], [7.862, 0.217, 14.081], [3.788, 7.001, 24.1], [7.555, 1.022, 19.62], [9.034, 8.297, 24.477], [5.431, 6.995, 20.526], [2.034, 5.86, 24.523], [2.022, 3.046, 24.466], [5.533, 9.661, 22.996], [0.353, 7.91, 20.368], [9.03, 0.601, 24.525], [3.782, 0.276, 22.705], [5.538, 8.298, 24.475], [7.043, 2.775, 20.369], [5.743, 10.361, 19.02], [5.533, 4.41, 23.008], [5.992, 6.365, 17.236], [3.71, 2.936, 20.415], [2.012, 4.212, 20.875], [5.536, 5.61, 19.098], [5.524, 0.601, 24.523], [7.312, 8.999, 18.885], [2.188, 6.873, 20.369], [7.277, 1.747, 24.107], [5.56, 9.457, 20.856], [9.029, 9.66, 22.998], [5.249, 1.637, 20.198], [9.036, 5.854, 24.529], [3.787, 2.997, 22.519], [1.955, 9.355, 20.891], [3.785, 5.523, 22.715], [1.784, 0.162, 19.07], [5.814, 1.314, 17.425], [5.546, 4.176, 20.931], [8.995, 3.756, 20.668], [9.02, 3.044, 24.483], [7.275, 2.994, 22.522], [2.031, 9.665, 22.992], [9.047, 9.288, 20.812], [0.279, 5.522, 22.714], [3.732, 8.216, 20.377], [2.154, 1.633, 20.479], [0.423, 2.804, 20.424], [10.318, 1.141, 19.597], [8.95, 8.263, 14.079], [2.203, 4.857, 16.786], [2.029, 5.434, 18.789], [7.464, 6.067, 19.321], [0.277, 8.247, 22.514], [7.285, 7.001, 24.107], [7.086, 1.098, 15.659], [7.287, 8.246, 22.517], [8.765, 3.944, 17.766], [3.128, 2.956, 11.125], [4.985, 2.825, 17.683], [5.224, 1.117, 14.875], [8.346, 0.302, 17.002], [1.49, 9.552, 14.332], [4.895, 3.769, 16.332], [3.865, 4.43, 19.011], [10.102, 6.809, 14.543], [4.724, 7.42, 16.897], [3.41, 4.769, 15.251], [9.062, 5.537, 15.592], [0.771, 3.783, 18.712], [10.487, 10.36, 14.555], [0.309, 9.21, 18.787], [10.414, 3.13, 15.757], [1.371, 0.879, 17.336], [2.863, 10.355, 14.985], [3.792, 6.989, 18.414], [9.259, 5.304, 19.213], [1.573, 2.726, 16.818], [8.963, 3.905, 16.109], [2.89, 2.506, 15.205], [0.297, 6.483, 18.729]]}, "structure_after_r2SCAN": {"cell_angstrom": [10.5, 10.5, 30.0], "elements": "O O O O O O Si Si Si O O O Si O Si Si Si Si O O O O O Si O O O Si O O Si O O O Si O O O Si O O Si O O O O O Si Si O Si O O O O O Si O O Si O Si O Si Si Si O O Si O O O O Hf Hf O Hf Hf O O Hf O O O Hf O O O O O O O Hf O Hf O O O O O Hf Hf O O O Hf Hf Hf O Hf O Hf O O O Hf O Hf O O O O O Hf O O O O O Hf O O Hf O Hf O O O Hf O O Hf Hf O O O V O O V O O Sc V Sc O O O O O O O O Sc Sc V O O", "tags": "110011000000110100011000011101011011011011000001000010111000010101010111122221121222212121222121212221222112111121121212212111122212111111112212111111111111111111111111", "positions_angstrom": [[0.067, 5.826, 12.838], [3.159, 5.576, 10.926], [2.245, 6.961, 6.255], [9.739, 0.756, 5.468], [0.694, 1.299, 11.369], [6.126, 10.025, 10.705], [4.377, 3.445, 7.036], [8.325, 4.834, 6.817], [2.793, 5.748, 7.184], [3.972, 4.904, 6.404], [1.731, 2.239, 9.107], [9.006, 8.667, 5.796], [3.539, 1.081, 14.527], [5.047, 8.778, 17.098], [6.05, 4.673, 9.045], [8.925, 9.634, 13.623], [5.438, 9.182, 6.873], [8.047, 7.608, 6.593], [8.058, 1.578, 7.239], [0.965, 4.046, 11.169], [4.122, 8.069, 10.489], [2.16, 9.079, 8.006], [0.265, 2.458, 7.045], [9.608, 6.411, 8.828], [4.755, 3.789, 8.597], [7.146, 3.915, 9.97], [1.108, 7.865, 14.906], [0.38, 10.193, 11.537], [3.973, 8.956, 6.198], [8.926, 3.862, 11.862], [6.451, 1.424, 7.117], [7.864, 1.536, 10.646], [2.761, 4.498, 13.319], [10.213, 9.863, 7.676], [10.053, 5.013, 11.621], [9.768, 2.874, 9.701], [1.187, 9.284, 5.598], [5.544, 5.986, 9.805], [3.873, 1.481, 11.421], [9.506, 5.06, 7.93], [9.59, 5.936, 10.366], [2.627, 4.31, 11.782], [5.422, 9.258, 8.516], [1.712, 4.614, 7.655], [3.032, 2.526, 6.923], [6.487, 8.022, 6.466], [5.645, 2.652, 6.405], [4.018, 6.542, 9.958], [9.346, 2.083, 6.379], [3.34, 6.514, 8.496], [2.411, 8.58, 6.47], [6.914, 4.845, 7.664], [6.164, 3.327, 18.645], [8.411, 7.38, 8.202], [0.571, 9.509, 10.103], [9.389, 9.973, 12.082], [0.722, 2.524, 10.34], [0.404, 7.352, 8.599], [8.251, 6.157, 5.88], [1.647, 2.975, 7.678], [6.047, 0.08, 6.313], [4.756, 9.478, 9.996], [5.942, 1.275, 8.65], [8.374, 3.057, 10.552], [10.173, 9.781, 6.055], [6.375, 1.069, 10.252], [8.738, 3.546, 5.895], [3.681, 0.2, 10.367], [0.667, 8.96, 8.62], [5.4, 1.961, 11.189], [1.414, 9.477, 12.58], [3.438, 1.066, 12.889], [3.303, 1.974, 18.149], [1.808, 4.038, 23.012], [8.805, 4.032, 23.018], [0.056, -0.104, 22.721], [0.061, 6.621, 24.114], [7.237, 7.46, 20.509], [3.791, 6.547, 15.526], [7.059, 5.147, 22.734], [8.767, 9.952, 18.806], [7.059, -0.102, 22.728], [5.31, 5.478, 24.545], [0.04, 2.618, 22.53], [3.557, 1.368, 24.114], [9.018, 6.395, 20.822], [1.806, 0.228, 24.531], [7.546, 2.613, 15.38], [5.305, 2.666, 24.498], [3.474, 9.484, 19.073], [1.816, 7.921, 24.477], [3.575, 7.87, 22.525], [0.052, 1.37, 24.113], [7.631, -0.06, 14.014], [3.566, 6.623, 24.113], [7.338, 0.678, 19.612], [8.812, 7.918, 24.491], [5.197, 6.641, 20.538], [1.812, 5.481, 24.537], [1.8, 2.668, 24.48], [5.311, 9.283, 23.009], [0.124, 7.556, 20.388], [8.808, 0.223, 24.538], [3.56, -0.102, 22.719], [5.316, 7.92, 24.488], [6.819, 2.414, 20.392], [5.518, 10.025, 18.991], [5.311, 4.032, 23.021], [5.787, 6.108, 17.246], [3.504, 2.62, 20.426], [1.783, 3.853, 20.888], [5.33, 5.298, 19.087], [5.302, 0.223, 24.536], [7.097, 8.655, 18.883], [1.976, 6.531, 20.379], [7.055, 1.369, 24.12], [5.356, 9.104, 20.842], [8.807, 9.282, 23.011], [5.017, 1.31, 20.142], [8.814, 5.476, 24.542], [3.565, 2.619, 22.532], [1.72, 9.004, 20.901], [3.563, 5.145, 22.729], [1.542, -0.206, 19.067], [5.673, 1.014, 17.412], [5.329, 3.808, 20.95], [8.772, 3.379, 20.638], [8.798, 2.666, 24.496], [7.053, 2.616, 22.535], [1.809, 9.287, 23.005], [8.826, 8.939, 20.821], [0.057, 5.144, 22.728], [3.512, 7.885, 20.392], [1.961, 1.296, 20.42], [0.217, 2.44, 20.423], [10.108, 0.782, 19.59], [8.841, 8.064, 13.877], [2.043, 4.586, 16.819], [1.805, 5.1, 18.815], [7.242, 5.763, 19.33], [0.055, 7.869, 22.528], [7.063, 6.623, 24.12], [6.93, 0.781, 15.661], [7.065, 7.867, 22.53], [8.605, 3.815, 17.625], [3.065, 2.881, 11.14], [4.85, 2.53, 17.665], [5.064, 0.888, 14.885], [8.169, -0.059, 16.98], [1.29, 9.414, 14.348], [4.782, 3.536, 16.352], [3.654, 4.143, 19.061], [9.948, 6.64, 14.507], [4.522, 7.175, 16.929], [3.258, 4.529, 15.3], [8.88, 5.229, 15.304], [0.594, 3.41, 18.702], [10.272, 10.212, 14.497], [0.074, 8.845, 18.782], [10.296, 2.876, 15.724], [1.227, 0.565, 17.331], [2.68, 10.208, 14.957], [3.582, 6.718, 18.41], [9.016, 4.972, 19.251], [1.413, 2.432, 16.852], [8.823, 3.645, 15.985], [2.75, 2.329, 15.191], [0.068, 6.13, 18.763]]}, "run_times": ["melt and quench of 2 cells with the learned potential PET-MAD, 64 runs (168 atoms): 1,994 to 5,073 s each on 4 vCPUs (AMD EPYC, Intel Xeon).", "r²SCAN relaxation, 128 runs (168 atoms): 128 to 999 s each on 16 vCPUs (AMD EPYC, Intel Xeon).", "HSE06 single point, 4 runs (168 atoms): 721 to 1,553 s each on 16 vCPUs (AMD EPYC, Intel Xeon)."]}